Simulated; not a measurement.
{"formula": "FeRuO4", "space_group": "I4_1md", "property": "lattice thermal conductivity", "of": {"temperature_K": 600}, "method": {"name": "the phonons' Boltzmann equation with three-phonon, four-phonon and isotope scattering but none by spins, and wave-like tunnelling between branches, on forces from r²SCAN+U", "program": "The DFT code, phono3py 4.13 and FourPhonon 1.3, with our own scripts for the force constants", "known_error": "In our test of r²SCAN near 300 K on 44 crystals that are bonded in three dimensions, it lay typically 13% above single crystals' measured values and 50% above polycrystals', and one in ten was off by a factor of 2. None of those was a metal or a magnet, or held hydrogen."}, "notes": ["Fe and Ru are ordered here on sites with like surroundings, over which a real sample may mix them at random. The conductivity is the ordered model's. Scattering by disorder is left out, so the disordered alloy's may be several times lower, above all where it mixes unlike masses.", "The conductivity is a mean over directions, for the perfect lattice as it is at 0 K, whether or not that survives to this temperature.", "The force constants were fitted to the forces in 118 randomly displaced supercells, with Born charges found by perturbation theory with PBEsol+U, on the crystal as relaxed in that, with a U of 3.5 eV on Fe and 3.5 eV on Ru.", "The forces are those of the antiferromagnetic state that was calculated, at 0 K. Heat that the spins carry is left out, and so is their scattering of phonons. That scattering would lower the lattice's part, above all where the spins are disordered. In our test at 300 K, MnF₂, MnO and MnTe, and NiO and Fe₂O₃ with a U, came out at 0.7 to 1.4 times their measured conductivities, but Cr₂O₃ at 3.4 times.", "The strongest bonds set the cubic forces' share, which says little of a loosely held atom.", "The carriers' medians are weighted by the heat that each mode carries, and that of the free path needn't be the product of the other two. These medians follow whichever modes still carry the heat, so more scattering can raise them.", "Branches are counted from the lowest at each wavevector.", "The phonons' mesh has 686 wavevectors, and a listed mode's share of the heat is that of all its equivalent wavevectors together. The modes nearest Γ also stand for the longer waves that the mesh misses, so their shares, and those of the lowest frequencies, depend on the mesh.", "Tunnelling between branches is in the conductivity, and is left out of the shares of the heat and of the medians.", "An element's sites are numbered in the order in which the structure lists them.", "The heat capacity and the diffusivity too are the vibrations' alone.", "Wavevectors q are in the reciprocal axes of the conventional cell.", "The remaining notes are on the crystal's structure and ground state.", "r²SCAN+U can choose the wrong magnetic order, or give one to a crystal that really has none."], "caution": "The crystal's structure or ground state is in some doubt; see the notes after the results.", "structure": {"cell": {"a": 6.468, "c": 6.033}, "sites": [["Fe", "4a", 0, 0, 0], ["Ru", "4a", 0, 0, 0.4877], ["O", "8b", 0, 0.1981, 0.2525], ["O", "8b", 0, 0.1974, 0.7339]], "relaxed_in": "r²SCAN+U (U = 2.5 eV on Fe)", "starting_structure": "a calculated one from the Alexandria database"}, "values": {"conductivity_W_per_m_K": 7.0, "conductivity_by_axis_W_per_m_K": {"a": 6.7, "b": 6.7, "c": 7.6}, "isotopically_pure_conductivity_W_per_m_K": 7.0, "conductivity_in_100_nm_grains_W_per_m_K": 5.2, "conductivity_by_axis_within_one_100_nm_grain_W_per_m_K": {"a": 5.0, "b": 5.0, "c": 5.6}, "frequency_below_which_heat_is_carried_in_100_nm_grains_cm-1": {"50%": 104, "90%": 231}, "percent_of_heat_by_the_lowest_three_branches_in_100_nm_grains": 66, "lattice_thermal_diffusivity_mm2_per_s": 1.9, "isochoric_heat_capacity_MJ_per_m3_K": 3.63, "heat_carriers": {"median_free_path_nm": 23, "median_speed_km_per_s": 3.8, "median_lifetime_ps": 5.2, "percent_of_heat_capacity_that_carries_half_the_heat": 0.85}, "frequency_below_which_heat_is_carried_cm-1": {"50%": 87, "90%": 209}, "percent_of_heat_by_frequency_cm-1": {"0 to 50": 20, "50 to 100": 40, "100 to 150": 17, "150 to 200": 11, "200 to 250": 6, "250 to 300": 2, "over 300": 4}, "percent_of_heat_by_branch": {"1": 34, "2": 23, "3": 18, "4": 2, "5": 5, "6": 6, "7 to 36": 14}, "modes_that_carry_the_most_heat": [{"branch": 2, "at": "q = (1/7, 0, 0)", "equivalent_wavevectors": 4, "frequency_cm-1": 31, "speed_km_per_s": 4.2, "lifetime_ps": 43, "percent_of_heat": 4.0}, {"branch": 1, "at": "q = (1/7, 0, 0)", "equivalent_wavevectors": 4, "frequency_cm-1": 18, "speed_km_per_s": 2.6, "lifetime_ps": 110, "percent_of_heat": 4.0}, {"branch": 1, "at": "q = (1/7, 0, 1/7)", "equivalent_wavevectors": 8, "frequency_cm-1": 38, "speed_km_per_s": 3.8, "lifetime_ps": 26, "percent_of_heat": 3.6}, {"branch": 3, "at": "q = (1/7, 0, 1/7)", "equivalent_wavevectors": 8, "frequency_cm-1": 87, "speed_km_per_s": 7.7, "lifetime_ps": 6.2, "percent_of_heat": 3.6}, {"branch": 3, "at": "q = (0, 0, 1/7)", "equivalent_wavevectors": 2, "frequency_cm-1": 65, "speed_km_per_s": 8.2, "lifetime_ps": 17, "percent_of_heat": 3.3}, {"branch": 3, "at": "q = (1/7, 0, 0)", "equivalent_wavevectors": 4, "frequency_cm-1": 63, "speed_km_per_s": 8.3, "lifetime_ps": 7.8, "percent_of_heat": 2.9}, {"branch": 2, "at": "q = (1/7, 0, 1/7)", "equivalent_wavevectors": 8, "frequency_cm-1": 50, "speed_km_per_s": 4.5, "lifetime_ps": 13, "percent_of_heat": 2.5}, {"branch": 3, "at": "q = (1/7, 1/7, 1/7)", "equivalent_wavevectors": 8, "frequency_cm-1": 97, "speed_km_per_s": 7.2, "lifetime_ps": 4.4, "percent_of_heat": 2.0}], "heat_capacity_weighted_anharmonic_linewidth_percent_of_frequency": 4.0, "cubic_forces_at_classical_thermal_displacements_percent_of_harmonic": 21, "four_phonon_percent_of_heat_carrying_phonons_scattering": 8, "tunnelling_percent_of_conductivity": 10}, "ground_state": {"method": "r²SCAN+U", "program": "dft", "energy_above_hull_meV_per_atom": 0, "magnetic_order": "antiferromagnetic"}, "notes_on_the_results": {"notes": ["The conductivity would be 8% higher without four-phonon scattering, and 1% higher in the relaxation-time approximation.", "Our own correction for the longest sound waves, which phono3py's mesh samples poorly, gives 13% of the conductivity.", "The grains' walls are taken to scatter every phonon. The conductivity in grains includes 0.68 W/(m K) of tunnelling, which was calculated again with the walls' scattering added to the modes' widths. The values by axis within one grain include tunnelling.", "Tunnelling isn't calculated again for the mean values without four-phonon scattering and with one isotope of each element, but is held at 0.68 W/(m K).", "By the fitted force constants, the lowest optical mode at Γ is 121 cm⁻¹, moving the atoms mostly perpendicular to c, with 100% of its kinetic energy on O (56% on O1 and 44% on O2); and the lowest mode of the waves that double the cell, at q = (1/2, 0, 1/2), is 101 cm⁻¹, moving the atoms mostly perpendicular to c, with 66% of its kinetic energy on Ru, 18% on O and 16% on Fe. A mode can be low because its atoms are heavy, so these shares needn't show which atom is held most loosely.", "A separate calculation of its harmonic spectrum, by frozen waves, found no imaginary mode at its own wavevectors.", "The remaining notes are on the crystal's structure and ground state.", "The crystal has moments on Ru, which has no U, and in our tests on such compounds the gap in r²SCAN+U was typically a third of HSE06's.", "The ground state leaves out spin–orbit coupling, which is strong on Ru, and can change or remove the moments, and with them the order and any gap."]}, "run_times": {"this_property": ["Drawing of randomly displaced supercells: 2 s on 4 vCPUs (AMD EPYC).", "r²SCAN+U single point, 122 runs (spin-polarised): from 23 s (48 atoms, 3×3×3 k-mesh) to 4.0 min (60 atoms, 96 k-points) on 16 vCPUs (AMD EPYC), summing to 2.1 h.", "PBEsol+U single point, 10 runs (12 atoms, spin-polarised): from 7 s (45 k-points, light settings) to 32 s (360 k-points) on 4 vCPUs (AMD EPYC), summing to 2.6 min.", "PBEsol+U search for the lowest filling of the orbitals, 2 runs (12 atoms, 3×3×3 k-mesh, spin-polarised, light settings): 7 to 8 s each on 4 vCPUs (AMD EPYC).", "PBEsol+U relaxation (12 atoms, 192 k-points, spin-polarised, 6 steps): 13 s on 16 vCPUs (AMD EPYC).", "PBEsol+U single point with band energies (12 atoms, 7×7×7 k-mesh, bands at 149 k-points, spin-polarised): 19 s on 16 vCPUs (AMD EPYC).", "PBEsol+U single point with band energies (12 atoms, 7×7×7 k-mesh, bands at 18 k-points, spin-polarised): 22 s on 4 vCPUs (AMD EPYC).", "PBEsol+U DFPT permittivity and Born charges with their ground state (12 atoms, 7×7×7 k-mesh, further k-points of its own for the field's response, spin-polarised): 79 s on 16 vCPUs (AMD EPYC).", "phono3py and FourPhonon, phonon Boltzmann transport with three-phonon scattering and randomly sampled four-phonon processes, after a fit of force constants to given forces (12 atoms, 686 three-phonon q-points): 3.1 min on 16 vCPUs (AMD EPYC).", "Together these used 34 vCPU-hours."]}}